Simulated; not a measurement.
{"series": "Permittivity and gap: rutile TiO₂ with 2 Y for Ti and 1 O vacancy in 8 formula units, in the lowest arrangement found, as a (hkl) film clamped to the lattice of SnO₂", "what_changes": "the film's plane", "about": "These values are gathered from the members' own records, and the series may have further members that aren't given here. A pair of members is compared in the methods that have both. The methods disagree on it if two put it in opposite orders, each by more than any stated margin, and it's otherwise too close to tell if one is within that margin. Signs are counted likewise. A percentage is null where the mean size is within the margin. Agreement between methods doesn't show that they're right.", "quantities": [{"quantity": "1000 over the static permittivity normal to the film", "methods_and_checks": ["DFT in VASP at 0 K, in small ordered cells, from structures that the learned potential PET-MAD proposed. Each functional has its own relaxations. A ferroelectric cell's permittivity is that of one frozen domain. So a dopant or strain that makes it more polar can lower it here, and yet raise it at room temperature, by bringing the Curie point nearer. No such permittivity has a check against measurements. Of the checks against measurements that bear on such cells, r²SCAN+rVV10 passed 1 and missed 4, as the members' records say. It missed the check of changes with doping and alloying. A doped cell is one arrangement in one shape of cell, either of which can decide the sign of a change. Undoped rutile TiO₂ is much too soft here. Its permittivity in r²SCAN+rVV10 is about 270 along a and 440 along c, against a measured 90 and 167 at room temperature, and 115 and 251 at 4 K (Samara and Peercy). So it probably turns polar too readily with strain or dopants. In PBEsol even the stress-free crystal distorts, by its vibration at (½, ½, ¼), which the real one doesn't."], "members": [{"member": "(101)", "note": "As the cell repeats, its added Y atoms form endless sheets of sites under 4.7 Å apart. By formal charges, its ions' shifts give a polarisation in µC/cm² of 10.3 in r²SCAN+rVV10, 9.8 in PBEsol and 9.3 in the LDA. Since the film keeps the shear of its dopants' order, lengths in its plane differ by up to 4.5% in r²SCAN+rVV10 from those of an unsheared film on that electrode, whose permittivity could differ by tens of percent. Its own record lists a doubt.", "r²SCAN+rVV10": 25.2, "PBEsol": 24.8, "LDA": 28.2}, {"member": "(110)", "note": "As the cell repeats, its added Y atoms form endless sheets of sites under 4.7 Å apart. By formal charges, its ions' shifts give a polarisation in µC/cm² of 11.4 in r²SCAN+rVV10, 11.6 in PBEsol and 10.2 in the LDA. Since the film keeps the shear of its dopants' order, lengths in its plane differ by up to 5.3% in r²SCAN+rVV10 from those of an unsheared film on that electrode, whose permittivity could differ by tens of percent. Its own record lists a doubt.", "r²SCAN+rVV10": 72.6, "PBEsol": 70.0, "LDA": 69.3}], "agreement": {"margin": 0.6, "all methods": {"on_each_member's_sign": {"agree": 2, "disagree": 0}, "on_each_pair's_order": {"agree": 1, "disagree": 0}}, "PBEsol against r²SCAN+rVV10": {"on_each_member's_sign": {"agree": 2, "disagree": 0}, "on_each_pair's_order": {"agree": 1, "disagree": 0}, "mean_difference": -1.5, "mean_absolute_difference_as_percent_of_the_mean_size": 3.1, "mean_absolute_difference_in_changes_between_members_as_percent_of_their_mean_size": 4.6}, "LDA against r²SCAN+rVV10": {"on_each_member's_sign": {"agree": 2, "disagree": 0}, "on_each_pair's_order": {"agree": 1, "disagree": 0}, "mean_difference": -0.15, "mean_absolute_difference_as_percent_of_the_mean_size": 6.4, "mean_absolute_difference_in_changes_between_members_as_percent_of_their_mean_size": 13.3}}}, {"quantity": "1000 over the mean static permittivity", "methods_and_checks": ["DFT in VASP at 0 K, in small ordered cells, from structures that the learned potential PET-MAD proposed. Each functional has its own relaxations. A ferroelectric cell's permittivity is that of one frozen domain. So a dopant or strain that makes it more polar can lower it here, and yet raise it at room temperature, by bringing the Curie point nearer. No such permittivity has a check against measurements. Of the checks against measurements that bear on such cells, r²SCAN+rVV10 passed 1 and missed 4, as the members' records say. It missed the check of changes with doping and alloying. A doped cell is one arrangement in one shape of cell, either of which can decide the sign of a change. Undoped rutile TiO₂ is much too soft here. Its permittivity in r²SCAN+rVV10 is about 270 along a and 440 along c, against a measured 90 and 167 at room temperature, and 115 and 251 at 4 K (Samara and Peercy). So it probably turns polar too readily with strain or dopants. In PBEsol even the stress-free crystal distorts, by its vibration at (½, ½, ¼), which the real one doesn't."], "members": [{"member": "(101)", "note": "As the cell repeats, its added Y atoms form endless sheets of sites under 4.7 Å apart. By formal charges, its ions' shifts give a polarisation in µC/cm² of 10.3 in r²SCAN+rVV10, 9.8 in PBEsol and 9.3 in the LDA. Since the film keeps the shear of its dopants' order, lengths in its plane differ by up to 4.5% in r²SCAN+rVV10 from those of an unsheared film on that electrode, whose permittivity could differ by tens of percent. Its own record lists a doubt.", "r²SCAN+rVV10": 28.7, "PBEsol": 27.5, "LDA": 30.3}, {"member": "(110)", "note": "As the cell repeats, its added Y atoms form endless sheets of sites under 4.7 Å apart. By formal charges, its ions' shifts give a polarisation in µC/cm² of 11.4 in r²SCAN+rVV10, 11.6 in PBEsol and 10.2 in the LDA. Since the film keeps the shear of its dopants' order, lengths in its plane differ by up to 5.3% in r²SCAN+rVV10 from those of an unsheared film on that electrode, whose permittivity could differ by tens of percent. Its own record lists a doubt.", "r²SCAN+rVV10": 23.0, "PBEsol": 19.0, "LDA": 21.6}], "agreement": {"margin": 0.4, "all methods": {"on_each_member's_sign": {"agree": 2, "disagree": 0}, "on_each_pair's_order": {"agree": 1, "disagree": 0}}, "PBEsol against r²SCAN+rVV10": {"on_each_member's_sign": {"agree": 2, "disagree": 0}, "on_each_pair's_order": {"agree": 1, "disagree": 0}, "mean_difference": -2.6, "mean_absolute_difference_as_percent_of_the_mean_size": 10.1, "mean_absolute_difference_in_changes_between_members_as_percent_of_their_mean_size": 49.1}, "LDA against r²SCAN+rVV10": {"on_each_member's_sign": {"agree": 2, "disagree": 0}, "on_each_pair's_order": {"agree": 1, "disagree": 0}, "mean_difference": 0.1, "mean_absolute_difference_as_percent_of_the_mean_size": 5.8, "mean_absolute_difference_in_changes_between_members_as_percent_of_their_mean_size": 52.6}}}, {"quantity": "the permittivity between fields of ±1 MV/cm normal to the film", "methods_and_checks": ["DFT in VASP at 0 K, in small ordered cells, from structures that the learned potential PET-MAD proposed. Each functional has its own relaxations. Of the checks against measurements that bear on such cells, r²SCAN+rVV10 passed none and missed 1, as the members' records say. A doped cell is one arrangement in one shape of cell, either of which can decide the sign of a change."], "members": [{"member": "(101)", "note": "As the cell repeats, its added Y atoms form endless sheets of sites under 4.7 Å apart. Since the film keeps the shear of its dopants' order, lengths in its plane differ by up to 4.5% in r²SCAN+rVV10 from those of an unsheared film on that electrode, whose permittivity could differ by tens of percent. Its own record lists a doubt.", "r²SCAN+rVV10": 39.5, "PBEsol": 40.1, "LDA": 35.3}, {"member": "(110)", "note": "As the cell repeats, its added Y atoms form endless sheets of sites under 4.7 Å apart. Since the film keeps the shear of its dopants' order, lengths in its plane differ by up to 5.3% in r²SCAN+rVV10 from those of an unsheared film on that electrode, whose permittivity could differ by tens of percent. Its own record lists a doubt.", "r²SCAN+rVV10": 13.8, "PBEsol": 14.3, "LDA": 14.4}], "agreement": {"margin": 1.1, "all methods": {"on_each_member's_sign": {"agree": 2, "disagree": 0}, "on_each_pair's_order": {"agree": 1, "disagree": 0}}, "PBEsol against r²SCAN+rVV10": {"on_each_member's_sign": {"agree": 2, "disagree": 0}, "on_each_pair's_order": {"agree": 1, "disagree": 0}, "mean_difference": 0.55, "mean_absolute_difference_as_percent_of_the_mean_size": 2.1, "mean_absolute_difference_in_changes_between_members_as_percent_of_their_mean_size": 0.4}, "LDA against r²SCAN+rVV10": {"on_each_member's_sign": {"agree": 2, "disagree": 0}, "on_each_pair's_order": {"agree": 1, "disagree": 0}, "mean_difference": -1.8, "mean_absolute_difference_as_percent_of_the_mean_size": 9.0, "mean_absolute_difference_in_changes_between_members_as_percent_of_their_mean_size": 18.7}}}, {"quantity": "the gap, in eV", "methods_and_checks": ["DFT in VASP at 0 K, in small ordered cells, from structures that the learned potential PET-MAD proposed. Each functional has its own relaxations, but for the hybrids and any G₀W₀, which are on the r²SCAN+rVV10 structures. Of the checks against measurements that bear on such cells, HSE06 passed 1 and missed none, as the members' records say. A doped cell is one arrangement in one shape of cell, either of which can decide the sign of a change."], "members": [{"member": "(101)", "note": "As the cell repeats, its added Y atoms form endless sheets of sites under 4.7 Å apart. Since the film keeps the shear of its dopants' order, lengths in its plane differ by up to 4.5% in r²SCAN+rVV10 from those of an unsheared film on that electrode, whose permittivity could differ by tens of percent. Its own record lists a doubt.", "r²SCAN+rVV10": 2.95, "PBEsol": 2.55, "LDA": 2.52, "HSE06": 4.16, "dielectric-dependent hybrid": 4.24}, {"member": "(110)", "note": "As the cell repeats, its added Y atoms form endless sheets of sites under 4.7 Å apart. Since the film keeps the shear of its dopants' order, lengths in its plane differ by up to 5.3% in r²SCAN+rVV10 from those of an unsheared film on that electrode, whose permittivity could differ by tens of percent. Its own record lists a doubt.", "r²SCAN+rVV10": 2.89, "PBEsol": 2.47, "LDA": 2.42, "HSE06": 4.1, "dielectric-dependent hybrid": 4.17}], "agreement": {"margin": 0.02, "all methods": {"on_each_member's_sign": {"agree": 2, "disagree": 0}, "on_each_pair's_order": {"agree": 1, "disagree": 0}}, "PBEsol against r²SCAN+rVV10": {"on_each_member's_sign": {"agree": 2, "disagree": 0}, "on_each_pair's_order": {"agree": 1, "disagree": 0}, "mean_difference": -0.41, "mean_absolute_difference_as_percent_of_the_mean_size": 14.0, "mean_absolute_difference_in_changes_between_members_as_percent_of_their_mean_size": 33.3}, "LDA against r²SCAN+rVV10": {"on_each_member's_sign": {"agree": 2, "disagree": 0}, "on_each_pair's_order": {"agree": 1, "disagree": 0}, "mean_difference": -0.45, "mean_absolute_difference_as_percent_of_the_mean_size": 15.4, "mean_absolute_difference_in_changes_between_members_as_percent_of_their_mean_size": 66.7}, "HSE06 against r²SCAN+rVV10": {"on_each_member's_sign": {"agree": 2, "disagree": 0}, "on_each_pair's_order": {"agree": 1, "disagree": 0}, "mean_difference": 1.21, "mean_absolute_difference_as_percent_of_the_mean_size": 41.4, "mean_absolute_difference_in_changes_between_members_as_percent_of_their_mean_size": 0.0}, "dielectric-dependent hybrid against r²SCAN+rVV10": {"on_each_member's_sign": {"agree": 2, "disagree": 0}, "on_each_pair's_order": {"agree": 1, "disagree": 0}, "mean_difference": 1.28, "mean_absolute_difference_as_percent_of_the_mean_size": 44.0, "mean_absolute_difference_in_changes_between_members_as_percent_of_their_mean_size": 16.7}}}]}